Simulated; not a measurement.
{"formula": "LiV3O8", "space_group": "P2_1/m", "property": "the optical frequencies, with the atoms that move in each", "method": {"name": "lattice dynamics at Γ, starting from the crystal as relaxed in r²SCANh", "program": "our DFT code", "run_in": "r²SCANh", "as_run": ["Our DFT code calculated the vibrations at Γ by perturbation theory in r²SCANh, for the relaxed crystal. The force constants come from a coarser k-mesh than usual, and are corrected by the change that r²SCAN shows between the two."], "in_general": "The harmonic frequencies at the zone centre of the primitive cell are calculated in the ground state's own method and magnetic order, for a metal or an insulator. They leave out the longitudinal shift, anharmonicity and the rest of the zone, so they can't show that a crystal is stable. Against 15 or more crystals' measurements, r²SCAN's and HSE06's highest frequency was typically 2 or 3% off, more if soft. Our DFT code gives the force constants, or VASP the forces on displaced atoms, from which our own scripts take them. The scripts impose the crystal's symmetry and the acoustic sum rule, and find the modes.", "caveats": ["Those differ slightly, which adds to the error of any difference between the runs, and can by itself fail a check."]}, "notes": ["Our DFT code calculated the vibrations at Γ by perturbation theory in r²SCANh, for the relaxed crystal. The force constants come from a coarser k-mesh than usual, and are corrected by the change that r²SCAN shows between the two."], "caution": "Some of these results are doubtful; see the notes after them.", "structure": {"cell": {"a": 6.67, "b": 3.538, "c": 11.706, "beta": 104.8}, "sites": [["Li", "2e", 0.183, 0.25, 0.1814], ["V", "2e", 0.6964, 0.25, 0.0379], ["V", "2e", 0.7306, 0.25, 0.3074], ["V", "2e", 0.8697, 0.25, 0.5812], ["O", "2e", 0.0525, 0.25, 0.4281], ["O", "2e", 0.1808, 0.25, 0.6759], ["O", "2e", 0.3928, 0.25, 0.9594], ["O", "2e", 0.505, 0.25, 0.2209], ["O", "2e", 0.6704, 0.25, 0.4507], ["O", "2e", 0.7632, 0.25, 0.6879], ["O", "2e", 0.8218, 0.25, 0.9382], ["O", "2e", 0.873, 0.25, 0.1727]], "relaxed_in": "r²SCANh", "starting_structure": "a calculated one from the Materials Project"}, "values": {"lowest_optical_vibration_at_Γ_in_cm⁻¹": -6, "highest_vibration_at_Γ_without_the_longitudinal_shift_in_cm⁻¹": 1095}, "notes_on_the_results": {"notes": ["Optical vibrations at Γ in cm⁻¹, each with the element that has the largest share of its kinetic energy: 6i (96% Li), 10 (95% Li), 69 (77% V), 77 (56% O), 80 (69% V), 85 (51% V), 104 (70% V), 121 (62% V), 145 (73% V), 150 (49% O), 153 (49% V), 179 (64% V), 188 (63% Li), 189 (63% Li), 203 (46% O), 219 (64% O), 220 (85% O), 221 (54% O), 228 (58% O), 238 (68% O), 250 (83% O), 252 (89% O), 258 (86% O), 260 (72% O), 267 (65% O), 269 (80% O), 275 (78% O), 276 (70% O), 279 (86% O), 288 (70% O), 293 (75% O), 295 (77% O), 315 (67% O), 322 (71% O), 325 (91% O), 326 (92% O), 327 (91% O), 334 (76% O), 341 (49% O), 345 (83% Li), 364 (50% O), 401 (86% O), 402 (77% O), 462 (88% O), 467 (94% O), 470 (94% O), 497 (88% O), 501 (89% O), 507 (96% O), 518 (82% O), 534 (84% O), 541 (84% O), 559 (99% O), 586 (75% O), 616 (69% O), 640 (98% O), 651 (65% O), 677 (99% O), 737 (87% O), 745 (80% O), 758 (97% O), 833 (74% O), 858 (82% O), 1003 (75% O), 1019 (76% O), 1035 (75% O), 1040 (75% O), 1079 (73% O), 1095 (74% O). In a polar crystal these are the transverse frequencies.", "The lowest frequency is too near zero to tell whether the crystal would distort, since for such a vibration a real one under 48 cm⁻¹ can't be told from an imaginary one.", "With an imaginary vibration, no element's frequency in step with its copies is given, nor the root mean square of all."], "on_the_method": {"caveats": ["The lowest frequency is too near zero to tell whether the crystal would distort, since for such a vibration a real one under 48 cm⁻¹ can't be told from an imaginary one."]}}, "run_times": {"this_calculation": ["Our DFT code, r²SCANh DFPT Γ-point phonons with their ground state (24 atoms, 18 k-points): 72 min on 16 vCPUs (Intel Xeon).", "Our DFT code, r²SCAN DFPT Γ-point phonons with their ground state (24 atoms, 18 k-points): 11 min on 16 vCPUs (Intel Xeon).", "Our DFT code, r²SCAN DFPT Γ-point phonons with their ground state (24 atoms, 60 k-points): 61 s on 16 vCPUs (Intel Xeon).", "Together these used 22 vCPU-hours."]}}